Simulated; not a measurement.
{"formula": "C7H14O6", "space_group": "C2", "property": "relaxed structure and formation energy", "method": {"name": "r²SCAN+rVV10", "program": "dft", "known_error": "On molecular and organic crystals with hydrogen in our tests, none with a Hubbard U, it put 14 formation energies 0.1 eV per atom below their measured enthalpies, and made volumes 5% too small, on average. Its competing phases and elements may have used any of our builds. Put on one zero, their energies agreed within 0.13 meV per atom in nine of ten, but about one magnetic run in fifty ended in another state."}, "notes": ["The hull is built from a list of measured and predicted phases of these elements, in the same method. Most of those were relaxed by a learned potential and then loosely by DFT, which in a few left the potential's cell as it was.", "The formation energy leaves out zero-point energy, which matters with so much hydrogen.", "The cohesive energy is relative to free atoms, and not to free molecules.", "An organic compound can lie far above the hull and still keep, since its bonds change only over high barriers.", "The groups are judged by their atoms' distances, and leave out bonds to metals.", "A label such as C1 counts that element's sites, in the structure's order.", "The formation energy is relative to graphite, H₂ molecules and O₂ molecules.", "Our list of phases has no other structure of this formula, so none was compared.", "In a crystal of molecules, the gap in r²SCAN+rVV10 was typically 35 to 45% narrower than by G₀W₀ in our tests."], "structure": {"cell": {"a": 14.75, "b": 5.422, "c": 10.393, "beta": 100.26}, "sites": [["C", "4c", 0.0114, 0, 0.2055], ["C", "4c", 0.034, 0.794, 0.7284], ["C", "4c", 0.0626, 0.1642, 0.8697], ["C", "4c", 0.0966, 0.913, 0.6441], ["C", "4c", 0.1681, 0.0784, 0.7277], ["C", "4c", 0.2014, 0.5366, 0.1002], ["C", "4c", 0.2275, 0.2093, 0.641], ["H", "4c", 0.0301, 0.4734, 0.3247], ["H", "4c", 0.031, 0.3235, 0.9086], ["H", "4c", 0.0525, 0.9194, 0.1376], ["H", "4c", 0.055, 0.0341, 0.5725], ["H", "4c", 0.076, 0.6785, 0.802], ["H", "4c", 0.1034, 0.0624, 0.9513], ["H", "4c", 0.1027, 0.6967, 0.4962], ["H", "4c", 0.1299, 0.0639, 0.3165], ["H", "4c", 0.1422, 0.5234, 0.1504], ["H", "4c", 0.1842, 0.2511, 0.5464], ["H", "4c", 0.1874, 0.4363, 0.0081], ["H", "4c", 0.214, 0.73, 0.0806], ["H", "4c", 0.219, 0.5811, 0.3763], ["H", "4c", 0.2242, 0.5578, 0.6769], ["O", "4c", 0.0348, 0.6468, 0.3499], ["O", "4c", 0.0691, 0.1464, 0.3], ["O", "4c", 0.1213, 0.2636, 0.7873], ["O", "4c", 0.1431, 0.7385, 0.5793], ["O", "4c", 0.2194, 0.9246, 0.8229], ["O", "4c", 0.2299, 0.9261, 0.3017]], "relaxed_in": "r²SCAN+rVV10", "before_relaxation": {"source": "a measured one from the Crystallography Open Database", "space_group": "C2", "cell": {"a": 14.999, "b": 5.411, "c": 10.829, "beta": 99.48}, "sites": [["C", "4c", 0.0097, 0, 0.2068], ["C", "4c", 0.0339, 0.8006, 0.7238], ["C", "4c", 0.0635, 0.1572, 0.8672], ["C", "4c", 0.0947, 0.9255, 0.643], ["C", "4c", 0.1663, 0.0851, 0.7245], ["C", "4c", 0.2056, 0.5156, 0.112], ["C", "4c", 0.2232, 0.2252, 0.6429], ["H", "4c", 0.033, 0.5125, 0.326], ["H", "4c", 0.0353, 0.2914, 0.9094], ["H", "4c", 0.0459, 0.9201, 0.1481], ["H", "4c", 0.0567, 0.0347, 0.5808], ["H", "4c", 0.0712, 0.6895, 0.7858], ["H", "4c", 0.0997, 0.0545, 0.9327], ["H", "4c", 0.108, 0.7181, 0.5091], ["H", "4c", 0.1182, 0.0876, 0.3104], ["H", "4c", 0.1569, 0.5396, 0.1611], ["H", "4c", 0.1833, 0.2844, 0.5667], ["H", "4c", 0.1855, 0.4002, 0.0433], ["H", "4c", 0.221, 0.6745, 0.0777], ["H", "4c", 0.2324, 0.6099, 0.3838], ["H", "4c", 0.2352, 0.552, 0.7009], ["O", "4c", 0.0342, 0.6584, 0.3527], ["O", "4c", 0.0672, 0.1543, 0.2918], ["O", "4c", 0.1221, 0.2632, 0.7895], ["O", "4c", 0.1405, 0.7536, 0.5776], ["O", "4c", 0.2168, 0.9171, 0.8094], ["O", "4c", 0.2298, 0.9302, 0.2956]]}}, "values": {"formation_energy_eV_per_atom": -0.518, "energy_above_hull_meV_per_atom": 217, "cohesive_energy_eV_per_atom": 4.36, "band_gap_eV": 5.37, "gap_is_direct": false, "least_direct_gap_eV": 5.39, "density_g_per_cm3": 1.58, "volume_Å3_per_atom": 7.57, "magnetic_order": "none", "covalent_groups_of_non_metals_per_formula_unit": {"C7H14O6": 1}, "dimensions_of_bonding": 0, "is_polar": true, "nearest_neighbours_Å": {"H–O": 0.98, "C–H": 1.09, "C–O": 1.41}, "neighbours": {"C1, C2 and C4": "1 H at 1.09 to 1.10 Å, 1 O at 1.41 to 1.43 Å and 2 C at 1.51 to 1.53 Å", "C3 and C7": "2 H at 1.09 to 1.10 Å (108 to 109° apart), 1 O at 1.41 to 1.43 Å and 1 C at 1.51 to 1.54 Å (O–C–C 112 to 113°)", "C5": "2 O at 1.41 and 1.42 Å and 2 C at 1.53 and 1.54 Å", "C6": "3 H (2 at 1.09 and 1 at 1.10 Å) and 1 O at 1.43 Å", "H1": "1 O at 0.98 Å, facing 1 O at 1.90 Å (O–H···O 158°)", "H2, H3, H4, H5, H6, H9, H10, H11, H12 and H13": "1 C at 1.09 to 1.10 Å", "H7, H8 and H14": "1 O at 0.98 to 0.99 Å, facing 1 O at 1.69 to 1.73 Å (O–H···O 157 to 176°)", "O1, O2, O4 and O6": "1 H at 0.98 to 0.99 Å and 1 C at 1.41 to 1.43 Å", "O3 and O5": "2 C at 1.41 to 1.43 Å (113 to 115° apart)"}, "lowest_mixture_of_other_formulas": [{"formula": "H2O", "space_group": "R-3", "share_of_atoms": 0.667, "formation_energy_eV_per_atom": -1.067, "structure_is_from": "the Materials Project"}, {"formula": "C", "share_of_atoms": 0.241}, {"formula": "CH4", "space_group": "I-43m", "share_of_atoms": 0.093, "formation_energy_eV_per_atom": -0.258, "structure_is_from": "the Materials Project"}], "energy_above_that_mixture_meV_per_atom": 217}, "measured": ["Measured at 200 K: a = 14.999 Å, b = 5.411 Å, c = 10.829 Å and β = 99.48° (Acta Crystallographica C, 2010; COD 2017716). The relaxed volume is 5.7% smaller. In the measured cell, the relaxed fractional coordinates put every atom but H within 0.19 Å of its measured place, and every H within 0.45 Å. A measured place of H is often rough, above all where it was found with X-rays, which hardly see H and put it too near the atom that it is bonded to."], "notes_on_the_results": {"notes": ["DFT reaches this structure both by itself and after a learned potential has taken the relaxation's first steps. No distortion of lower symmetry was looked for, except any that an order of spins or orbitals brings, so the crystal may be unstable against one.", "Its volume ends 6% smaller than in the measured structure from which it began. The calculation leaves out thermal and zero-point expansion.", "The strongest bonds, judged by their lengths, form separate C₇H₁₄O₆ groups, and the shortest contact between those is H–O at 1.69 Å. Between atoms other than H it is O–O at 2.65 Å.", "No moments survive from a start with parallel spins.", "The band gap is indirect, from the zone-boundary point k = (0.5, 0.5, 0) to the zone-boundary point k = (1, 0, 0). The least direct gap lies at the zone-boundary point k = (1, 0, 0). Here k is in the reciprocal axes of the conventional cell."]}, "run_times": {"relaxation_and_ground_state": ["The learned potential PET-MAD, first guess at the structure, which DFT may not use (54 atoms): 35 s on 4 vCPUs (AMD EPYC).", "r²SCAN+rVV10 single point, 2 runs (54 atoms, 24 k-points, spin-polarised): 11 to 12 s each on 16 vCPUs (AMD EPYC).", "r²SCAN+rVV10 relaxation, 4 runs (54 atoms): from 12 s (30 k-points, 2 steps) to 37 s (24 k-points, 13 steps) on 16 vCPUs (AMD EPYC), summing to 99 s.", "r²SCAN+rVV10 single point with band energies, 2 runs (54 atoms, 30 k-points): 23 s (bands at 54 k-points) and 28 s (bands at 80 k-points) on 16 vCPUs (AMD EPYC).", "Together these used 48 vCPU-minutes."]}}